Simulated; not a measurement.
{"formula": "KSeCN", "space_group": "P2_1/c", "property": "large polarons", "method": {"name": "r²SCAN+rVV10, by Fröhlich's model and Feynman's solution of it, from the band masses, the Born charges and the vibrations at Γ, with the response to a field in r²SCAN", "program": "dft", "known_error": "In our tests on six simple semiconductors and halides, the electrons' coupling lay within 20% of the value that follows from measurements in five (listed by Devreese, arXiv:cond-mat/0004497) and was half of it in CuCl (whose measured phonon we took from memory), and holes, edges of d or f bands and compounds of Pb, Bi or Po weren't tested."}, "notes": ["Spin–orbit coupling is left out. Where an edge is made of the levels of Se, other than s levels, it can change that carrier's mass severalfold, and the other values change with the mass.", "Masses are in electron masses, at the polar phonons' energy from each band edge, and α is the Fröhlich coupling. The model leaves out short-range forces, which can trap a carrier whatever its α.", "The remaining notes are on the crystal's structure and ground state.", "The gap in r²SCAN+rVV10 is typically 20 to 30% too narrow, by our tests."], "caution": "Some of these results are doubtful; see the notes after them.", "values": {"electron_frohlich_coupling": 3.35, "electron_polaron_binding_meV": 77, "electron_polaron_mass_m_e": 1.5, "hole_frohlich_coupling": 7.06, "hole_polaron_binding_meV": null, "hole_polaron_mass_m_e": null, "mean_longitudinal_polar_phonon_meV": 22}, "structure": {"cell": {"a": 4.46, "b": 7.535, "c": 11.351, "beta": 102.85}, "sites": [["K", "4e", 0.1232, 0.2003, 0.4039], ["C", "4e", 0.3447, 0.7153, 0.3807], ["N", "4e", 0.2536, 0.6673, 0.9312], ["Se", "4e", 0.4863, 0.5393, 0.3024]], "relaxed_in": "r²SCAN+rVV10", "starting_structure": "a calculated one from the Materials Project"}, "ground_state": {"method": "r²SCAN+rVV10", "program": "dft", "energy_above_hull_meV_per_atom": 153, "magnetic_order": "none"}, "notes_on_the_results": {"notes": ["ε∞ is 2.80 and ε₀ is 4.86, and 1/ε∞ − 1/ε₀, as a mean over directions, is 0.152. The longitudinal polar modes that screen most lie between 16 and 25 meV.", "Electrons, at Γ: the conductivity mass is 0.74, and α uses ⟨√m⟩² = 0.74. Summed over the polar modes, α is 3.35, and with a mean phonon of 22 meV the length √(ħ/2mω) is 15.3 Å. The polaron is bound by 77.0 meV, and its mass is 1.5.", "Holes, at Γ: the conductivity mass is 2.7, and α uses ⟨√m⟩² = 3.2. Summed over the polar modes, α is 7.06, and with a mean phonon of 22 meV the length √(ħ/2mω) is 7.4 Å. The polaron is bound by 180 meV, and its mass is 120. With the band's anisotropy, the coupling is taken to add to the polaron's mass as α = 8.43 would in a round band. By direction and band, the masses run from about 1.4 to 11 or more, so one mass stands for them only roughly. The polaron's binding and mass count as no value, since so strongly coupled a carrier may well trap itself and hop, which a large polaron's model doesn't describe."]}, "run_times": {"this_property": ["r²SCAN+rVV10 finite-difference Γ-point phonons with their ground state (16 atoms, 30 k-points): 2.8 min on 16 vCPUs (Intel Xeon).", "r²SCAN DFPT permittivity and Born charges with their ground state (16 atoms, 30 k-points, further k-points of its own for the field's response): 17 s on 16 vCPUs (Intel Xeon).", "r²SCAN+rVV10 single point with band energies (16 atoms, 30 k-points, bands at 105 k-points): 11 s on 16 vCPUs (AMD EPYC).", "r²SCAN+rVV10 single point with band energies (16 atoms, 30 k-points, bands at 6 k-points): 7 s on 4 vCPUs (AMD EPYC).", "Together these used 52 vCPU-minutes."]}}